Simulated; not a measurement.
{"material": "amorphous SiO₂/largely crystalline HfO₂ with an oxide layer of 75% Ge and 25% Pr", "family": "dipole layers between amorphous silica and largely crystalline hafnia", "design": {"dopant": "Ge", "codopant": "Pr", "share": 25}, "added_cations_1e14_per_cm2": {"Ge": 5.44, "Pr": 1.81}, "method": "Learned potentials made this structure. NEP89 quenched the two films, and PET-MAD relaxed them, and then, with every mass set to 25 u, melted the middle of the stack at 5000 K, held it at 3200 K for 4.5 ps, cooled it to 1400 K in 9 ps and then to 100 K, and relaxed it. r²SCAN in our DFT code at 500 eV (PAW, Γ point, dipole correction) then relaxed it for up to 12 steps, towards 0.12 eV/Å. Atoms tagged 0 stayed where the potentials put them, and those tagged 2 moved as one body. The undoped stacks' and crystalline oxides' values were calculated beforehand in our DFT code, with the same PAW files. A threshold shift is the vacuum step of a blank, which is the same stack with a layer of HfO₂, less this stack's. The learned potential is poor for open 4f shells, so it melted La in place of Pr, and only the DFT relaxation tells the two apart. There Pr is trivalent, with its 4f electrons held in the core, so their levels are left out of the gap.", "check_against_measurements": "This method missed its check: for six elements, differences between mean shifts were 0.32 V off, where 0.25 was allowed and predicting no change gives 0.44. That supports a large change's direction, and not its size. The other quantities are unchecked. No measured shift was compared for Ge. No measured shift was compared for Pr.", "limits": "There is no silicon channel, gate metal or fixed charge, and the layer was put at the interface by hand. The potentials have no explicit long-range electrostatics. PET-MAD's energies favour large dipoles more than r²SCAN's do, so it probably exaggerates differences between layers. The slab's free faces can set its gap. The melt's height is fixed by an assumed volume for each oxide, which the added thickness mostly repeats.", "note": "This is one small glass. Its step scatters from glass to glass by 0.6 to 1.2 V, depending on the layer, so only the mean of many is a prediction. A state's shares are as our DFT code divides it among the atoms, and another division would give other shares.", "caution": "Some of these results are doubtful; see the notes after them.", "zero_of_the_shifts": "The blank only adds HfO₂ to HfO₂, which should shift nothing, yet its vacuum step lies 0.26 ± 0.05 V from that of the stack with no layer, for an unknown cause. So the zero of these shifts is unsure by about that much, and those from the blank were mostly more negative than the measured ones. This layer's mean shift is negative from the blank and positive from the stack with no layer, so the calculation doesn't show which way it moves a threshold.", "threshold_shift_of_all_cells_V": {"mean": -0.194, "standard_error": 0.071, "cells": 126, "mean_from_the_stack_with_no_layer": 0.079}, "r2SCAN": {"vacuum_step_hafnia_less_silica_eV": -0.264, "slab_gap_eV": 3.891, "highest_filled_state_shares": {"O": 0.95, "Si": 0.0, "Hf": 0.05, "Ge": 0.0, "Pr": 0.0}, "lowest_empty_state_shares": {"O": 0.66, "Si": 0.08, "Hf": 0.05, "Ge": 0.18, "Pr": 0.03}, "threshold_shift_V": -0.532, "largest_force_left_eV_per_angstrom": 0.104, "dopants": {"Ge": {"effective_coordination_number": 3.94, "oxygen_bond_angstrom": 1.745, "share_of_its_oxygens_on_Si": 0.29, "share_of_its_oxygens_on_Hf": 0.52}, "Pr": {"effective_coordination_number": 4.79, "oxygen_bond_angstrom": 2.382, "share_of_its_oxygens_on_Si": 0.18, "share_of_its_oxygens_on_Hf": 0.55}}, "Si_O_Si_bridges": 44, "oxygens_on_one_Si": 8, "O_O_bonds": 0}, "structure_from_the_learned_potentials": {"cell_angstrom": [10.5, 10.5, 29.0], "elements": "O Si O O Si O O O Si O O O Si Si O O Si O O Si Si Si O O O O O O O Si Si O O Si O Si Si O Si O O O O O O O Si O O Si O Si O Si O Si O O O Si O O O Si O O Si Si O O O O O O Hf O O Hf O Hf O Hf O O Hf O O O O O O Hf O O Hf Hf O O Hf O Hf O O O O O O Hf Hf Hf O Hf O Hf Hf O Hf O O O O Hf O O O Hf Hf O O Hf O O O Hf O O Hf O O O Hf O O O O O O Ge O O Pr O Ge O O Ge O Ge O O Ge O O O O Pr Ge", "tags": "11101001111001111000000001101101110011010000100011111010011010010000101122212222121121212211212111112211211111222112112211221221122212111222122111111111111111111111111", "positions_angstrom": [[8.541, 8.409, 12.71], [9.59, 7.98, 11.556], [5.944, 6.115, 8.991], [5.727, 4.44, 7.182], [2.007, 7.802, 11.513], [9.86, 3.636, 5.782], [4.069, 10.345, 7.521], [7.214, 7.919, 10.132], [0.49, 1.354, 11.883], [6.794, 3.788, 9.495], [0.551, 7.916, 12.225], [3.89, 1.062, 5.178], [5.192, 7.603, 5.966], [5.979, 0.931, 10.798], [0.748, 5.091, 9.947], [3.218, 5.774, 9.017], [1.644, 6.188, 9.127], [2.062, 2.992, 5.531], [9.553, 6.292, 5.94], [6.739, 4.906, 8.339], [4.602, 10.347, 5.975], [10.162, 10.208, 6.408], [0.714, 2.523, 7.718], [4.682, 3.587, 5.094], [3.867, 2.398, 7.437], [5.72, 7.493, 12.309], [2.141, 1.367, 12.097], [0.279, 1.008, 5.611], [8.848, 2.23, 8.824], [8.391, 8.561, 9.22], [3.622, 2.554, 5.817], [1.646, 7.602, 9.925], [4.719, 1.522, 11.696], [5.847, 8.284, 10.904], [6.201, 0.14, 6.143], [4.479, 6.776, 8.81], [0.359, 3.91, 13.603], [0.341, 1.493, 10.275], [4.22, 1.172, 8.463], [3.113, 1.427, 9.645], [7.399, 4.626, 5.206], [4.439, 8.884, 5.268], [8.222, 4.952, 7.653], [5.248, 6.187, 5.171], [5.632, 1.14, 9.22], [1.017, 6.368, 7.647], [5.783, 4.693, 5.589], [9.318, 7.638, 8.276], [9.232, 6.526, 10.921], [10.015, 5.126, 11.017], [2.886, 9.06, 11.898], [3.283, 2.049, 11.123], [10.347, 0.042, 12.534], [8.778, 4.847, 6.106], [5.936, 9.879, 11.198], [7.301, 9.563, 6.646], [8.658, 9.953, 5.867], [0.078, 5.087, 12.527], [3.205, 3.661, 11.255], [10.303, 7.266, 7.031], [7.362, 1.752, 10.972], [10.142, 0.188, 7.962], [4.367, 7.405, 7.336], [8.019, 2.902, 10.027], [7.586, 9.566, 8.248], [0.325, 8.695, 6.378], [10.347, 1.604, 8.729], [0.586, 2.57, 6.103], [9.018, 3.882, 10.828], [6.732, 8.081, 6.243], [9.439, 9.087, 10.349], [2.69, 6.39, 12.003], [8.834, 9.463, 21.892], [5.335, 6.74, 22.091], [1.836, 8.215, 23.477], [0.364, 2.989, 19.815], [3.577, 1.819, 23.9], [0.082, 0.378, 22.37], [5.328, 4.211, 21.894], [0.082, 5.627, 22.377], [9.218, 10.305, 18.054], [5.337, 8.214, 23.481], [4.019, 3.796, 16.18], [0.177, 8.309, 19.965], [7.083, 0.376, 22.378], [3.548, 5.38, 20.34], [7.081, 1.816, 23.906], [8.668, 7.602, 18.785], [0.085, 9.51, 23.844], [1.833, 6.74, 22.089], [8.76, 2.692, 18.42], [0.019, 10.078, 16.375], [1.832, 1.491, 22.085], [3.581, 0.127, 20.209], [8.829, 2.963, 23.482], [0.148, 6.881, 18.57], [4.006, 9.259, 17.064], [7.182, 5.313, 20.05], [5.389, 1.084, 19.62], [3.784, 2.882, 19.528], [1.829, 2.962, 23.478], [7.088, 9.51, 23.854], [0.022, 0.218, 20.295], [4.485, 5.199, 13.44], [3.585, 7.07, 23.9], [2.963, 6.345, 16.039], [7.193, 4.292, 16.254], [8.963, 3.258, 16.443], [8.822, 9.344, 19.747], [2.488, 8.196, 16.493], [0.082, 1.815, 23.902], [3.583, 5.627, 22.376], [8.834, 6.741, 22.09], [1.898, 9.469, 19.694], [2.147, 3.957, 19.864], [8.832, 1.493, 22.088], [10.392, 1.432, 18.652], [0.083, 5.511, 20.198], [3.587, 9.512, 23.852], [0.086, 7.068, 23.905], [0.358, 8.06, 16.838], [8.988, 4.257, 19.691], [5.34, 9.461, 21.896], [5.333, 1.489, 22.092], [7.088, 0.032, 20.202], [8.836, 8.214, 23.478], [7.082, 5.626, 22.379], [1.934, 4.882, 18.081], [9.325, 5.195, 17.877], [3.582, 0.377, 22.375], [7.073, 4.258, 23.855], [1.839, 9.462, 21.891], [1.741, 9.75, 15.29], [5.329, 2.964, 23.48], [6.052, 6.3, 14.992], [2.209, 7.812, 18.55], [5.58, 4.248, 15.116], [8.824, 4.213, 21.897], [7.087, 7.066, 23.906], [1.83, 4.211, 21.895], [5.309, 4.39, 19.78], [0.075, 4.258, 23.851], [3.578, 4.262, 23.852], [6.758, 8.692, 16.933], [5.84, 2.649, 14.005], [6.391, 2.76, 19.729], [4.959, 5.46, 18.016], [4.972, 6.966, 13.792], [5.534, 0.086, 15.059], [10.45, 2.554, 12.798], [7.153, 6.545, 17.347], [1.4, 0.05, 18.092], [6.759, 1.276, 14.543], [10.064, 4.062, 14.961], [10.468, 1.711, 16.625], [3.411, 5.116, 17.158], [4.571, 7.94, 9.946], [5.579, 9.898, 16.744], [7.505, 0.503, 13.167], [5.655, 0.816, 17.729], [8.89, 9.978, 13.38], [9.158, 9.768, 15.04], [3.881, 8.134, 14.424], [7.938, 1.76, 15.67], [1.998, 3.975, 13.763], [3.373, 10.247, 13.703], [2.988, 4.796, 12.582]]}, "structure_after_r2SCAN": {"cell_angstrom": [10.5, 10.5, 29.0], "elements": "O Si O O Si O O O Si O O O Si Si O O Si O O Si Si Si O O O O O O O Si Si O O Si O Si Si O Si O O O O O O O Si O O Si O Si O Si O Si O O O Si O O O Si O O Si Si O O O O O O Hf O O Hf O Hf O Hf O O Hf O O O O O O Hf O O Hf Hf O O Hf O Hf O O O O O O Hf Hf Hf O Hf O Hf Hf O Hf O O O O Hf O O O Hf Hf O O Hf O O O Hf O O Hf O O O Hf O O O O O O Ge O O Pr O Ge O O Ge O Ge O O Ge O O O O Pr Ge", "tags": "11101001111001111000000001101101110011010000100011111010011010010000101122212222121121212211212111112211211111222112112211221221122212111222122111111111111111111111111", "positions_angstrom": [[8.703, 8.417, 12.766], [9.688, 7.984, 11.561], [5.948, 6.12, 8.971], [5.727, 4.44, 7.182], [2.138, 7.816, 11.517], [9.86, 3.636, 5.782], [4.069, 10.345, 7.521], [7.254, 7.889, 10.115], [0.622, 1.365, 11.873], [6.821, 3.8, 9.506], [0.665, 7.903, 12.195], [3.89, 1.062, 5.178], [5.192, 7.603, 5.966], [6.04, 0.914, 10.782], [0.794, 5.102, 9.969], [3.236, 5.752, 8.988], [1.672, 6.197, 9.13], [2.062, 2.992, 5.531], [9.553, 6.292, 5.94], [6.739, 4.906, 8.339], [4.602, 10.347, 5.975], [10.162, 10.208, 6.408], [0.714, 2.523, 7.718], [4.682, 3.587, 5.094], [3.867, 2.398, 7.437], [5.841, 7.48, 12.304], [2.267, 1.379, 12.107], [0.279, 1.008, 5.611], [8.858, 2.241, 8.826], [8.412, 8.569, 9.227], [3.622, 2.554, 5.817], [1.748, 7.615, 9.92], [4.817, 1.492, 11.733], [5.904, 8.268, 10.907], [6.201, 0.14, 6.143], [4.479, 6.776, 8.81], [0.529, 3.925, 13.615], [0.393, 1.518, 10.265], [4.22, 1.172, 8.463], [3.172, 1.472, 9.676], [7.399, 4.626, 5.206], [4.439, 8.884, 5.268], [8.222, 4.952, 7.653], [5.248, 6.187, 5.171], [5.645, 1.124, 9.212], [1.017, 6.368, 7.647], [5.783, 4.693, 5.589], [9.318, 7.638, 8.276], [9.298, 6.532, 10.946], [10.068, 5.127, 11.053], [3.011, 9.065, 11.936], [3.403, 2.076, 11.158], [10.518, 0.026, 12.49], [8.778, 4.847, 6.106], [6.033, 9.866, 11.194], [7.301, 9.563, 6.646], [8.658, 9.953, 5.867], [0.124, 5.083, 12.561], [3.408, 3.685, 11.31], [10.303, 7.266, 7.031], [7.408, 1.748, 10.968], [10.142, 0.188, 7.962], [4.367, 7.405, 7.336], [8.051, 2.92, 10.046], [7.586, 9.566, 8.248], [0.325, 8.695, 6.378], [10.347, 1.604, 8.729], [0.586, 2.57, 6.103], [9.061, 3.891, 10.84], [6.732, 8.081, 6.243], [9.472, 9.082, 10.35], [2.824, 6.396, 11.984], [9.399, 9.445, 22.042], [5.899, 6.722, 22.241], [2.4, 8.196, 23.627], [0.918, 2.988, 19.902], [4.141, 1.801, 24.05], [0.646, 0.36, 22.52], [5.892, 4.193, 22.044], [0.646, 5.609, 22.527], [9.707, 10.316, 18.201], [5.901, 8.196, 23.631], [4.519, 3.836, 16.263], [0.688, 8.317, 20.115], [7.647, 0.358, 22.528], [4.108, 5.362, 20.483], [7.645, 1.798, 24.056], [9.139, 7.635, 18.93], [0.649, 9.492, 23.994], [2.397, 6.722, 22.239], [9.282, 2.696, 18.545], [0.401, 10.066, 16.467], [2.396, 1.472, 22.235], [4.112, 0.109, 20.34], [9.393, 2.945, 23.632], [0.615, 6.909, 18.726], [4.417, 9.317, 17.169], [7.727, 5.301, 20.182], [5.933, 1.063, 19.768], [4.331, 2.867, 19.675], [2.394, 2.944, 23.628], [7.652, 9.492, 24.004], [0.572, 0.239, 20.419], [4.691, 5.238, 13.517], [4.149, 7.052, 24.05], [3.543, 6.405, 16.215], [7.623, 4.348, 16.331], [9.33, 3.202, 16.56], [9.35, 9.362, 19.912], [2.923, 8.232, 16.615], [0.646, 1.797, 24.052], [4.147, 5.609, 22.526], [9.398, 6.722, 22.24], [2.411, 9.493, 19.821], [2.706, 3.954, 20.008], [9.396, 1.475, 22.238], [10.925, 1.43, 18.744], [0.625, 5.51, 20.322], [4.151, 9.494, 24.002], [0.65, 7.05, 24.055], [0.802, 8.068, 16.962], [9.535, 4.254, 19.821], [5.904, 9.443, 22.046], [5.897, 1.471, 22.242], [7.637, 0.032, 20.362], [9.4, 8.196, 23.628], [7.646, 5.608, 22.529], [2.503, 4.858, 18.217], [9.784, 5.229, 18.019], [4.146, 0.358, 22.525], [7.637, 4.24, 24.005], [2.403, 9.443, 22.041], [2.13, 9.784, 15.39], [5.893, 2.946, 23.63], [6.432, 6.336, 14.968], [2.68, 7.825, 18.662], [6.035, 4.316, 15.155], [9.388, 4.195, 22.047], [7.651, 7.048, 24.056], [2.394, 4.193, 22.045], [5.87, 4.367, 19.944], [0.639, 4.24, 24.001], [4.142, 4.243, 24.002], [7.167, 8.663, 16.873], [6.284, 2.739, 14.016], [6.943, 2.737, 19.857], [5.521, 5.453, 18.16], [5.244, 6.979, 13.867], [5.812, 0.19, 15.162], [10.619, 2.563, 12.813], [7.629, 6.541, 17.499], [1.884, 0.03, 18.179], [7.082, 1.32, 14.622], [10.313, 4.028, 15.018], [10.882, 1.685, 16.695], [3.966, 5.14, 17.304], [4.613, 7.93, 9.956], [5.999, 9.896, 16.814], [7.792, 0.504, 13.255], [6.192, 0.742, 17.884], [9.152, 9.953, 13.455], [9.592, 9.744, 15.075], [4.187, 8.178, 14.495], [8.274, 1.731, 15.777], [2.159, 4.061, 13.76], [3.634, 10.254, 13.742], [3.213, 4.85, 12.625]]}, "notes_on_the_results": {"known_limit": "Where our DFT code holds a lanthanide's 4f shell in the core, it uses pslibrary's PAW files with an added f projector. That projector was set by agreement with VASP, so a repeat in VASP isn't wholly independent. "}, "run_times": ["melt and quench of 2 cells with the learned potential PET-MAD, 64 runs (167 atoms): 2,354 to 7,652 s each on 4 vCPUs (AMD EPYC, Intel Xeon).", "r²SCAN relaxation in our DFT code, 128 runs (167 atoms): 115 to 1,089 s each on 16 vCPUs (AMD EPYC, Intel Xeon).", "HSE06 single point in our DFT code, 4 runs (167 atoms): 449 to 905 s each on 16 vCPUs (AMD EPYC, Intel Xeon)."]}